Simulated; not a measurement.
{"material": "amorphous SiO₂/largely crystalline HfO₂ with an oxide layer of 75% Zr and 25% La", "family": "dipole layers between amorphous silica and largely crystalline hafnia", "design": {"dopant": "La", "codopant": "Zr", "share": 75}, "added_cations_1e14_per_cm2": {"La": 1.81, "Zr": 5.44}, "method": "Learned potentials made this structure. NEP89 quenched the two films, and PET-MAD relaxed them, and then, with every mass set to 25 u, melted the middle of the stack at 5000 K, held it at 3200 K for 4.5 ps, cooled it to 1400 K in 9 ps and then to 100 K, and relaxed it. r²SCAN at 500 eV (PAW, Γ point, dipole correction) then relaxed it for up to 12 steps, towards 0.12 eV/Å. Atoms tagged 0 stayed where the potentials put them, and those tagged 2 moved as one body. The undoped stacks' and crystalline oxides' values were calculated beforehand in the DFT code, with the same PAW files. A threshold shift is the vacuum step of a blank, which is the same stack with a layer of HfO₂, less this stack's.", "check_against_measurements": "This method missed its check: for six elements, differences between mean shifts were 0.32 V off, where 0.25 was allowed and predicting no change gives 0.44. That supports a large change's direction, and not its size. The other quantities are unchecked. No measured shift was compared for Zr.", "limits": "There is no silicon channel, gate metal or fixed charge, and the layer was put at the interface by hand. The potentials have no explicit long-range electrostatics. PET-MAD's energies favour large dipoles more than r²SCAN's do, so it probably exaggerates differences between layers. The slab's free faces can set its gap. The melt's height is fixed by an assumed volume for each oxide, which the added thickness mostly repeats.", "note": "This is one small glass. Its step scatters from glass to glass by 0.6 to 1.2 V, depending on the layer, so only the mean of many is a prediction. A state's shares are as the DFT code divides it among the atoms, and another division would give other shares.", "zero_of_the_shifts": "The blank only adds HfO₂ to HfO₂, which should shift nothing, yet its vacuum step lies 0.26 ± 0.05 V from that of the stack with no layer, for an unknown cause. So the zero of these shifts is unsure by about that much, and those from the blank were mostly more negative than the measured ones. This layer's mean shift is negative from the blank and positive from the stack with no layer, so the calculation doesn't show which way it moves a threshold.", "threshold_shift_of_all_cells_V": {"mean": -0.254, "standard_error": 0.067, "cells": 128, "mean_from_the_stack_with_no_layer": 0.01}, "r2SCAN": {"vacuum_step_hafnia_less_silica_eV": -1.25, "slab_gap_eV": 3.613, "highest_filled_state_shares": {"O": 0.96, "Si": 0.0, "Hf": 0.04, "La": 0.0, "Zr": 0.0}, "lowest_empty_state_shares": {"O": 0.45, "Si": 0.0, "Hf": 0.55, "La": 0.0, "Zr": 0.0}, "threshold_shift_V": -0.425, "largest_force_left_eV_per_angstrom": 0.388, "dopants": {"La": {"effective_coordination_number": 5.01, "oxygen_bond_angstrom": 2.418, "share_of_its_oxygens_on_Si": 0.31, "share_of_its_oxygens_on_Hf": 0.62}, "Zr": {"effective_coordination_number": 5.22, "oxygen_bond_angstrom": 2.101, "share_of_its_oxygens_on_Si": 0.38, "share_of_its_oxygens_on_Hf": 0.54}}, "Si_O_Si_bridges": 40, "oxygens_on_one_Si": 16, "O_O_bonds": 0}, "structure_from_the_learned_potentials": {"cell_angstrom": [10.5, 10.5, 29.0], "elements": "O O O Si O O O Si Si Si O O O O Si O O O O O O O O O O Si Si O O O Si Si O Si O O Si O O O Si Si Si O Si O O Si O O O O O O O O Si O Si O O Si Si O Si O Si Si O Si O O O Hf O O Hf O O Hf O O O Hf O O Hf Hf Hf O O Hf Hf O O O Hf Hf O O O O O O O Hf O Hf Hf Hf O O O O O O O Hf O O Hf O O Hf O Hf O O O Hf Hf O Hf O O O O O O O O Hf Hf O O O O La O Zr O O Zr Zr O O O O O O La Zr O O Zr O Zr", "tags": "10011101101011011000001010011010111000100000101001110010001011000011011122122111111212222111221121222212211112121222111122112111111121211222212111111111111111111111111", "positions_angstrom": [[6.676, 0.868, 11.573], [8.244, 7.063, 5.014], [1.873, 1.411, 6.833], [3.23, 3.904, 12.075], [5.432, 1.606, 15.161], [2.051, 6.116, 10.032], [1.326, 9.439, 7.102], [6.575, 9.14, 16.119], [9.711, 2.655, 9.422], [7.905, 9.722, 8.309], [7.642, 5.904, 9.332], [9.821, 8.393, 6.292], [7.414, 5.054, 15.161], [0.866, 6.928, 12.373], [4.308, 3.884, 6.222], [2.504, 10.445, 11.989], [5.925, 2.912, 9.834], [9.495, 9.501, 8.639], [7.973, 9.884, 5.098], [5.726, 4.216, 5.499], [7.394, 2.097, 5.366], [3.8, 10.243, 7.327], [1.849, 3.113, 12.482], [7.485, 3.846, 7.415], [5.839, 8.88, 14.68], [7.238, 3.66, 5.802], [0.405, 1.994, 6.582], [0.37, 2.517, 10.521], [1.86, 6.834, 15.97], [1.698, 5.361, 7.569], [6.82, 1.694, 15.937], [2.68, 9.256, 7.95], [3.615, 3.805, 10.496], [3.252, 9.492, 10.912], [6.896, 8.603, 11.995], [7.784, 0.582, 7.428], [1.443, 4.853, 6.038], [3.001, 4.612, 5.528], [7.314, 3.37, 12.088], [8.394, 4.509, 5.024], [8.338, 4.94, 8.273], [3.43, 1.327, 7.222], [1.965, 6.646, 8.508], [0.536, 7.417, 8.565], [6.383, 9.83, 11.094], [4.382, 4.26, 7.826], [9.496, 4.267, 9.248], [0.031, 8.687, 7.694], [7.431, 8.528, 7.27], [2.45, 9.653, 9.506], [3.172, 7.954, 11.375], [4.794, 9.839, 10.784], [0.649, 3.451, 5.945], [0.347, 5.81, 5.235], [7.071, 9.677, 9.633], [4.195, 2.248, 6.135], [9.213, 5.822, 5.55], [9.158, 5.789, 7.177], [7.022, 2.312, 10.901], [9.852, 1.128, 5.702], [2.975, 5.489, 12.41], [2.32, 10.147, 13.563], [8.248, 0.815, 5.874], [3.086, 7.684, 7.889], [8.273, 8.459, 5.855], [10.147, 2.132, 7.978], [2.253, 6.666, 11.563], [4.47, 3.279, 9.209], [3.798, 1.894, 8.694], [0.289, 2.97, 12.081], [10.048, 4.427, 12.337], [4.468, 6.409, 15.596], [9.121, 1.043, 21.711], [5.197, 9.879, 22.411], [7.047, 6.951, 21.036], [3.924, 2.737, 23.609], [5.396, 6.2, 22.099], [10.019, 10.282, 16.337], [9.43, 7.966, 21.172], [8.256, 3.954, 19.354], [7.299, 0.109, 16.358], [7.564, 7.865, 16.132], [0.543, 1.524, 17.848], [2.817, 7.762, 23.355], [3.595, 7.34, 18.075], [1.029, 4.413, 21.916], [5.29, 2.667, 22.069], [7.751, 1.0, 23.247], [0.359, 6.409, 21.899], [9.607, 7.275, 17.853], [7.941, 9.515, 19.028], [9.51, 0.666, 14.432], [2.577, 4.416, 23.218], [3.378, 9.717, 23.804], [8.781, 3.622, 21.379], [5.668, 9.437, 20.399], [10.458, 2.611, 22.176], [1.942, 1.185, 19.284], [5.996, 8.148, 22.9], [6.845, 5.987, 23.596], [3.783, 4.32, 21.573], [6.311, 4.385, 21.692], [0.43, 2.054, 15.313], [8.711, 9.521, 23.209], [1.122, 8.358, 22.446], [3.772, 2.69, 14.95], [0.915, 2.649, 20.244], [4.781, 2.763, 18.203], [3.388, 5.381, 16.91], [7.972, 7.622, 22.77], [6.685, 2.504, 17.309], [9.12, 2.67, 23.728], [7.43, 5.656, 18.41], [1.446, 2.746, 23.781], [1.547, 6.171, 23.66], [1.101, 0.754, 22.24], [0.132, 10.096, 19.66], [4.379, 9.115, 18.924], [8.566, 9.578, 13.803], [6.16, 2.732, 19.827], [10.208, 9.85, 21.647], [3.85, 7.79, 21.697], [8.035, 6.112, 12.806], [6.71, 0.686, 19.633], [6.134, 0.057, 23.986], [8.35, 7.168, 19.446], [1.609, 4.728, 18.03], [0.809, 10.176, 14.125], [9.591, 7.095, 14.816], [2.32, 4.35, 19.939], [1.524, 0.516, 16.162], [9.414, 5.618, 20.109], [7.883, 4.313, 23.094], [10.058, 4.697, 15.239], [6.414, 0.938, 21.682], [1.686, 6.304, 20.318], [2.227, 4.207, 15.464], [6.644, 2.752, 23.577], [9.275, 6.046, 23.106], [3.8, 0.94, 21.733], [4.002, 6.028, 23.618], [9.372, 0.175, 18.19], [2.676, 1.136, 23.379], [3.346, 2.48, 19.675], [2.402, 9.364, 16.805], [4.058, 4.664, 18.759], [4.275, 3.356, 13.154], [1.322, 7.738, 18.401], [2.979, 8.742, 13.97], [0.578, 3.514, 16.663], [9.83, 1.966, 12.894], [8.05, 2.168, 14.942], [7.608, 7.906, 13.834], [8.602, 5.908, 16.492], [8.344, 2.02, 9.971], [8.468, 1.719, 19.039], [2.892, 1.789, 17.15], [2.91, 0.844, 14.542], [4.571, 3.795, 16.428], [2.657, 9.788, 19.493], [9.186, 6.29, 10.931], [8.31, 4.101, 13.662], [5.06, 0.617, 18.551], [9.345, 4.113, 17.64], [3.809, 8.196, 15.705], [5.301, 8.998, 17.095], [0.758, 6.21, 14.431]]}, "structure_after_r2SCAN": {"cell_angstrom": [10.5, 10.5, 29.0], "elements": "O O O Si O O O Si Si Si O O O O Si O O O O O O O O O O Si Si O O O Si Si O Si O O Si O O O Si Si Si O Si O O Si O O O O O O O O Si O Si O O Si Si O Si O Si Si O Si O O O Hf O O Hf O O Hf O O O Hf O O Hf Hf Hf O O Hf Hf O O O Hf Hf O O O O O O O Hf O Hf Hf Hf O O O O O O O Hf O O Hf O O Hf O Hf O O O Hf Hf O Hf O O O O O O O O Hf Hf O O O O La O Zr O O Zr Zr O O O O O O La Zr O O Zr O Zr", "tags": "10011101101011011000001010011010111000100000101001110010001011000011011122122111111212222111221121222212211112121222111122112111111121211222212111111111111111111111111", "positions_angstrom": [[6.707, 0.977, 11.574], [8.244, 7.063, 5.014], [1.873, 1.411, 6.833], [3.351, 4.038, 11.987], [5.494, 1.83, 15.176], [2.042, 6.172, 10.045], [1.326, 9.439, 7.102], [6.788, 9.406, 16.051], [9.764, 2.69, 9.417], [7.905, 9.722, 8.309], [7.699, 5.922, 9.343], [9.821, 8.393, 6.292], [7.53, 5.382, 15.015], [1.036, 7.016, 12.395], [4.308, 3.884, 6.222], [2.461, 10.589, 11.885], [5.945, 2.956, 9.827], [9.495, 9.501, 8.639], [7.973, 9.884, 5.098], [5.726, 4.216, 5.499], [7.394, 2.097, 5.366], [3.8, 10.243, 7.327], [1.955, 3.298, 12.424], [7.485, 3.846, 7.415], [5.999, 9.21, 14.632], [7.238, 3.66, 5.802], [0.405, 1.994, 6.582], [0.476, 2.564, 10.456], [2.017, 7.277, 15.923], [1.698, 5.361, 7.569], [6.931, 2.001, 15.859], [2.68, 9.256, 7.95], [3.614, 3.889, 10.398], [3.26, 9.623, 10.859], [6.818, 8.75, 12.026], [7.784, 0.582, 7.428], [1.443, 4.853, 6.038], [3.001, 4.612, 5.528], [7.39, 3.494, 12.058], [8.394, 4.509, 5.024], [8.338, 4.94, 8.273], [3.43, 1.327, 7.222], [1.965, 6.646, 8.508], [0.536, 7.417, 8.565], [6.364, 9.959, 11.084], [4.382, 4.26, 7.826], [9.548, 4.293, 9.195], [0.031, 8.687, 7.694], [7.431, 8.528, 7.27], [2.413, 9.706, 9.476], [3.27, 8.073, 11.298], [4.784, 10.044, 10.714], [0.649, 3.451, 5.945], [0.347, 5.81, 5.235], [7.079, 9.729, 9.638], [4.195, 2.248, 6.135], [9.213, 5.822, 5.55], [9.158, 5.789, 7.177], [7.066, 2.411, 10.903], [9.852, 1.128, 5.702], [3.197, 5.63, 12.318], [2.407, 10.406, 13.49], [8.248, 0.815, 5.874], [3.086, 7.684, 7.889], [8.273, 8.459, 5.855], [10.147, 2.132, 7.978], [2.389, 6.774, 11.535], [4.489, 3.282, 9.185], [3.798, 1.894, 8.694], [0.413, 3.035, 12.014], [10.109, 4.454, 12.211], [4.612, 6.717, 15.474], [8.84, 1.256, 21.548], [4.916, 10.093, 22.249], [6.801, 7.149, 20.855], [3.642, 2.95, 23.446], [5.116, 6.413, 21.936], [10.168, 10.427, 16.308], [9.163, 8.184, 21.044], [8.236, 4.138, 19.107], [7.491, 0.411, 16.275], [7.769, 8.132, 15.977], [0.852, 1.485, 17.946], [2.536, 7.976, 23.193], [3.676, 7.573, 17.982], [0.748, 4.626, 21.753], [5.01, 2.88, 21.906], [7.47, 1.213, 23.084], [0.078, 6.622, 21.736], [9.591, 7.49, 17.831], [7.936, 9.779, 18.935], [9.601, 0.794, 14.395], [2.296, 4.629, 23.056], [3.097, 9.931, 23.641], [8.529, 3.83, 21.213], [5.496, 9.724, 20.205], [10.177, 2.824, 22.013], [1.794, 1.245, 19.724], [5.715, 8.362, 22.738], [6.564, 6.201, 23.434], [3.502, 4.533, 21.411], [6.03, 4.599, 21.529], [0.379, 2.206, 15.355], [8.43, 9.734, 23.047], [0.841, 8.571, 22.283], [3.906, 2.971, 14.856], [0.688, 2.9, 20.145], [4.739, 3.056, 18.059], [3.494, 5.751, 16.816], [7.691, 7.835, 22.608], [6.775, 2.867, 17.2], [8.838, 2.883, 23.566], [7.432, 5.829, 18.184], [1.165, 2.959, 23.618], [1.266, 6.385, 23.497], [0.82, 0.967, 22.078], [0.033, 10.222, 19.613], [4.276, 9.444, 18.635], [8.735, 9.701, 13.649], [6.042, 2.927, 19.673], [9.927, 10.063, 21.485], [3.569, 8.003, 21.535], [8.253, 6.31, 12.682], [6.633, 0.918, 19.482], [5.853, 0.27, 23.824], [8.187, 7.369, 19.303], [1.623, 5.147, 17.849], [0.945, 10.338, 14.168], [9.774, 7.255, 14.786], [2.134, 4.563, 19.754], [1.684, 0.757, 16.121], [9.252, 5.848, 20.015], [7.602, 4.527, 22.932], [10.158, 4.88, 15.131], [6.133, 1.152, 21.52], [1.498, 6.493, 20.19], [2.253, 4.721, 15.243], [6.363, 2.966, 23.414], [8.994, 6.259, 22.944], [3.519, 1.154, 21.57], [3.721, 6.241, 23.455], [9.407, 0.416, 18.078], [2.395, 1.35, 23.217], [3.123, 2.624, 19.347], [2.939, 9.844, 16.805], [3.977, 4.878, 18.692], [4.442, 3.485, 12.998], [1.32, 7.942, 18.309], [3.186, 9.046, 13.847], [0.787, 3.748, 16.5], [10.07, 1.962, 12.844], [8.117, 2.419, 14.802], [7.742, 8.058, 13.758], [8.772, 6.112, 16.378], [8.391, 2.098, 9.986], [8.458, 1.948, 18.893], [2.776, 2.462, 16.604], [2.982, 1.16, 14.366], [4.675, 4.163, 16.31], [2.552, 9.911, 19.446], [9.401, 6.338, 10.8], [8.411, 4.341, 13.574], [5.042, 0.92, 18.285], [9.502, 4.299, 17.542], [4.073, 8.53, 15.545], [5.599, 9.128, 17.082], [0.993, 6.408, 14.44]]}, "run_times": ["melt and quench of 2 cells with the learned potential PET-MAD, 64 runs (167 atoms): 2,457 to 5,868 s each on 4 vCPUs (AMD EPYC, Intel Xeon).", "r²SCAN relaxation, 128 runs (167 atoms): 83 to 925 s each on 16 vCPUs (AMD EPYC, Intel Xeon).", "HSE06 single point, 4 runs (167 atoms): 431 to 597 s each on 16 vCPUs (AMD EPYC)."]}